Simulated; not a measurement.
{"formula": "BaPd3In5", "space_group": "Cmcm", "property": "relaxed structure and formation energy", "method": {"name": "r²SCAN", "program": "dft", "known_error": "On alloys and other crystals with few anions or none in our tests, it missed measured formation enthalpies by 0.05 eV per atom and volumes by 1.5% on average. Its competing phases and elements may have used any of our builds. Put on one zero, their energies agreed within 0.13 meV per atom in nine of ten, but about one magnetic run in fifty ended in another state."}, "notes": ["A learned potential took the relaxation's first steps, and DFT finished it. No distortion of lower symmetry was looked for, except any that an order of spins or orbitals brings, so the crystal may be unstable against one.", "The hull is built from a list of measured and predicted phases of these elements, in the same method. Most of those were relaxed by a learned potential and then loosely by DFT, which in a few left the potential's cell as it was.", "In our tests the cohesive energies of 22 transition metals missed by 0.4 eV per atom on average, and a compound carries its elements' errors in proportion.", "The states at the Fermi level are averaged over about 0.1 eV.", "A label such as Pd1 counts that element's sites, in the structure's order.", "The formation energy is relative to bcc Ba, fcc Pd (ferromagnetic in r²SCAN, unlike the real metal; the moments lower that metal by about 10 meV per Pd atom) and tetragonal In.", "Our list of phases has no other structure of this formula, so none was compared."], "structure": {"cell": {"a": 4.427, "b": 13.92, "c": 14.04}, "sites": [["Ba", "4c", 0, 0.1657, 0.25], ["Pd", "4c", 0, 0.8734, 0.25], ["Pd", "8f", 0, 0.3923, 0.5352], ["In", "4a", 0, 0, 0], ["In", "8f", 0, 0.2047, 0.5682], ["In", "8f", 0, 0.4475, 0.1507]], "relaxed_in": "r²SCAN", "before_relaxation": {"source": "a calculated one from the Alexandria database", "space_group": "Cmcm", "cell": {"a": 4.428, "b": 14.133, "c": 14.209}, "sites": [["Ba", "4c", 0, 0.1651, 0.25], ["Pd", "4c", 0, 0.8708, 0.25], ["Pd", "8f", 0, 0.3921, 0.537], ["In", "4a", 0, 0, 0], ["In", "8f", 0, 0.2052, 0.5686], ["In", "8f", 0, 0.4472, 0.1507]]}}, "values": {"formation_energy_eV_per_atom": -0.56, "energy_above_hull_meV_per_atom": 53, "cohesive_energy_eV_per_atom": 3.49, "band_gap_eV": 0.0, "states_at_fermi_level_per_eV_per_atom": 0.42, "unenhanced_sommerfeld_coefficient_mJ_per_K2_per_mol_of_atoms": 0.99, "density_g_per_cm3": 7.91, "volume_Å3_per_atom": 24.03, "magnetic_order": "none", "dimensions_of_bonding": 3, "is_polar": false, "nearest_neighbours_Å": {"Pd–In": 2.65, "Ba–Pd": 3.64}, "neighbours": {"Ba": "7 Pd (2 at 3.64, 4 at 3.83 and 1 at 4.07 Å), 12 In at 3.83 to 4.20 Å and 2 Ba at 4.43 Å", "Pd1": "6 In (2 at 2.77 and 4 at 2.81 Å) and 3 Ba (2 at 3.64 and 1 at 4.07 Å) [2 more In at 3.93 Å]", "Pd2": "7 In at 2.65 to 2.97 Å, 1 Pd at 3.16 Å and 2 Ba at 3.83 Å", "In1": "4 Pd at 2.72 Å, 6 In (2 at 3.01 and 4 at 3.15 Å) and 2 Ba at 4.20 Å [2 more Pd at 3.93 Å]", "In2": "4 Pd (1 at 2.65, 1 at 2.77 and 2 at 2.97 Å), 5 In (1 at 3.01, 2 at 3.19 and 2 at 3.28 Å) and 2 Ba at 3.83 Å", "In3": "4 Pd (1 at 2.72, 1 at 2.76 and 2 at 2.81 Å), 5 In (1 at 2.79, 2 at 3.15 and 2 at 3.28 Å) and 2 Ba at 4.01 Å"}, "lowest_mixture_of_other_formulas": [{"formula": "Pd2In3", "space_group": "P-3m1", "share_of_atoms": 0.556, "formation_energy_eV_per_atom": -0.556, "structure_is_from": "the Materials Project"}, {"formula": "BaPdIn2", "space_group": "Cmcm", "share_of_atoms": 0.444, "formation_energy_eV_per_atom": -0.685, "structure_is_from": "the Materials Project"}], "energy_above_that_mixture_meV_per_atom": 53}, "notes_on_the_results": {"notes": ["No lower state came from starting with parallel or opposed spins."]}, "run_times": {"relaxation_and_ground_state": ["The learned potential PET-MAD, first guess at the structure, which DFT may not use (18 atoms): 13 s on 4 vCPUs (AMD EPYC).", "r²SCAN single point, 3 runs (18 atoms): from 29 s (80 k-points, light settings) to 43 s (24 k-points, spin-polarised) on 4 vCPUs (Intel Xeon), summing to 1.9 min.", "r²SCAN single point, 10 runs: from 12 s (18 atoms, 80 k-points, spin-polarised, light settings) to 73 s (36 atoms, 48 k-points, spin-polarised, light settings) on 16 vCPUs (Intel Xeon), summing to 5.0 min.", "r²SCAN relaxation, 2 runs (18 atoms): 20 s (96 k-points, 6 steps) and 58 s (216 k-points, 5 steps) on 16 vCPUs (Intel Xeon).", "r²SCAN single point with band energies (18 atoms, 96 k-points, bands at 130 k-points): 59 s on 16 vCPUs (Intel Xeon).", "Together these used 2.1 vCPU-hours."]}}